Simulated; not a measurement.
{"formula": "Sc2RuIn", "space_group": "P4/mmm", "property": "relaxed structure and formation energy", "method": {"name": "r²SCAN", "program": "dft", "known_error": "On alloys and other crystals with few anions or none in our tests, it missed measured formation enthalpies by 0.05 eV per atom and volumes by 1.5% on average."}, "notes": ["A learned potential took the relaxation's first steps, and DFT finished it. No distortion of lower symmetry was looked for, except any that an order of spins or orbitals brings, so the crystal may be unstable against one.", "The hull is built from a list of measured and predicted phases of these elements, in the same method. Most of those were relaxed by a learned potential and then loosely by DFT, which in a few left the potential's cell as it was.", "In our tests the cohesive energies of 22 transition metals missed by 0.4 eV per atom on average, and a compound carries its elements' errors in proportion.", "The states at the Fermi level are averaged over about 0.1 eV."], "values": {"formation_energy_eV_per_atom": -0.656, "energy_above_hull_meV_per_atom": 0, "cohesive_energy_eV_per_atom": 4.84, "band_gap_eV": 0.0, "states_at_fermi_level_per_eV_per_atom": 0.31, "unenhanced_sommerfeld_coefficient_mJ_per_K2_per_mol_of_atoms": 0.72, "density_g_per_cm3": 6.57, "volume_Å3_per_atom": 19.33, "magnetic_order": "none", "dimensions_of_bonding": 3, "is_polar": false, "nearest_neighbours_Å": {"Sc–Ru": 2.78, "Sc–In": 3.1}, "neighbours": {"Sc": "4 Ru at 2.78 Å, 5 Sc (1 at 3.01 and 4 at 3.30 Å) and 4 In at 3.10 Å", "Ru": "8 Sc at 2.78 Å [cube]", "In": "8 Sc at 3.10 Å and 4 In at 3.30 Å"}, "shortest_distances_of_other_pairs_Å": {"Ru–Ru": 3.3, "Ru–In": 3.56}, "lowest_mixture_of_other_formulas": [{"formula": "Sc3Ru2In", "space_group": "P4/mmm", "share_of_atoms": 0.6, "formation_energy_eV_per_atom": -0.643, "structure_is_from": "OQMD"}, {"formula": "Sc4RuIn3", "space_group": "P4/mmm", "share_of_atoms": 0.4, "formation_energy_eV_per_atom": -0.599, "structure_is_from": "Alexandria"}], "energy_above_that_mixture_meV_per_atom": -30}, "measured": ["Measured at 293 K: a = 3.303 Å and c = 7.052 Å (Gulay et al., Dalton Transactions, 2022; COD 7711109). The relaxed volume is 0.5% larger. In the measured cell, the relaxed fractional coordinates put every atom within 0.03 Å of its measured place.", "Measured: volume 19.23 Å³/atom (293 K, diffraction)."], "structure": {"cell": {"a": 3.297, "c": 7.113}, "sites": [["Sc", "2g", 0, 0, 0.2117], ["Ru", "1c", 0.5, 0.5, 0], ["In", "1d", 0.5, 0.5, 0.5]], "relaxed_in": "r²SCAN", "before_relaxation": {"source": "a measured one from the Crystallography Open Database", "space_group": "P4/mmm", "cell": {"a": 3.303, "c": 7.052}, "sites": [["Sc", "2g", 0, 0, 0.215], ["Ru", "1c", 0.5, 0.5, 0], ["In", "1d", 0.5, 0.5, 0.5]]}}, "notes_on_the_results": {"notes": ["The formation energy is relative to hcp Sc (ferromagnetic in r²SCAN, unlike the real metal; the moments lower it by about 40 meV per atom), hcp Ru and tetragonal In.", "Learned potentials relaxed some other structures of this formula and put them higher, and DFT didn't calculate them. The nearest is in space group Fm-3m, and is estimated to lie about 130 meV per atom higher.", "The relaxed crystal is itself among the listed phases, and the Materials Project or the COD lists a sample in its space group.", "No lower state came from starting with parallel or opposed spins."]}, "run_times": {"relaxation_and_ground_state": ["r²SCAN single point, 11 runs: from 3 s (4 atoms, 432 k-points, light settings) to 64 s (8 atoms, 216 k-points, spin-polarised, light settings) on 4 vCPUs, summing to 3.3 min.", "r²SCAN relaxation (4 atoms, 486 k-points, 6 steps): 44 s on 4 vCPUs (Intel Xeon).", "r²SCAN relaxation (4 atoms, 2,700 k-points, 6 steps): 29 s on 16 vCPUs (Intel Xeon).", "r²SCAN single point with band energies (4 atoms, 576 k-points, bands at 270 k-points): 14 s on 4 vCPUs (Intel Xeon).", "Together these used 25 vCPU-minutes."]}}